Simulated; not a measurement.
{"formula": "La4Ti3O8S4", "space_group": "C2", "property": "band gap", "method": {"name": "HSE06, without phonons or spin–orbit coupling, but for the values that name the coupling", "program": "dft", "known_error": "In our tests on 25 oxides of early transition metals to which it gave 2 to 4 eV, HSE06 missed the measured gap, mostly an edge of absorption, by 0.4 eV on average, and was usually too wide."}, "notes": ["Coordinates of k are in the reciprocal axes of the conventional cell."], "values": {"band_gap_eV": 2.3, "gap_type": "indirect, but nearly direct", "valence_top_at": "Γ", "conduction_bottom_at": "zone-boundary point k = (1, 0, 0)", "least_direct_gap_eV": 2.32, "least_direct_gap_at": "zone-boundary point k = (1, 0, −0.5)", "band_gap_with_spin_orbit_eV": 2.28}, "structure": {"cell": {"a": 18.589, "b": 3.938, "c": 17.874, "beta": 110.3}, "sites": [["La", "4c", 0.0503, 0.0049, 0.1843], ["La", "4c", 0.1341, 0.991, 0.4388], ["La", "4c", 0.1876, 0, 0.6771], ["La", "4c", 0.2031, 0.4877, 0.0707], ["Ti", "2a", 0, 0.5832, 0], ["Ti", "2b", 0, 0.3107, 0.5], ["Ti", "4c", 0.0099, 0.5327, 0.6884], ["Ti", "4c", 0.1493, 0.4608, 0.8277], ["O", "4c", 0.0054, 0.988, 0.3106], ["O", "4c", 0.0407, 0.4856, 0.4244], ["O", "4c", 0.0433, 0.4871, 0.8064], ["O", "4c", 0.0651, 0.4962, 0.103], ["O", "4c", 0.075, 0.0282, 0.5507], ["O", "4c", 0.1141, 0.5008, 0.7036], ["O", "4c", 0.1644, 0.0006, 0.8212], ["O", "4c", 0.2154, 0.4905, 0.9343], ["S", "4c", 0.0798, 0.9839, 0.9714], ["S", "4c", 0.1312, 0.4943, 0.3101], ["S", "4c", 0.2123, 0.503, 0.5647], ["S", "4c", 0.2166, 0.9957, 0.1989]], "relaxed_in": "r²SCAN", "starting_structure": "a calculated one from the Materials Project"}, "ground_state": {"method": "r²SCAN", "program": "dft", "energy_above_hull_meV_per_atom": 0, "band_gap_eV": 1.57, "magnetic_order": "none"}, "notes_on_the_results": {"notes": ["The gap with spin–orbit coupling is HSE06's, less the 0.02 eV that the coupling takes from the gap in r²SCAN on this structure."]}, "run_times": {"this_property": ["HSE06 single point with band energies (38 atoms, 24 k-points, bands at 3 k-points): 75 s on 32 vCPUs (AMD EPYC).", "r²SCAN+SOC single point with band energies (38 atoms, 24 k-points, with a search for the band edges over many further k-points): 4.3 min on 16 vCPUs (AMD EPYC).", "Together these used 1.8 vCPU-hours.", "Of these, the runs added for a study of the band edges with spin–orbit coupling (methods run: r²SCAN+SOC) used 69 vCPU-minutes.", "A calculation may also rest on runs that weren't added for it."]}}